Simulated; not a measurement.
{"formula": "BaLaSn2", "space_group": "Cmcm", "property": "Mössbauer parameters", "of": {"nucleus": "119Sn"}, "method": {"name": "r²SCAN", "program": "dft", "known_error": "These runs use the DFT code's usual PAW data, as the ground state did."}, "notes": ["The parameters are for atoms at rest. Velocities are for the γ ray of 23.87 keV. The splitting has the sign of eQVzz, for the excited level's tabulated quadrupole moment Q of −132 mb (Stone, IAEA, INDC(NDS)-0833, 2021).", "The hyperfine field rests on the calculated magnetic order, leaves out its orbital and dipolar parts, and isn't given as a value. At Sb in Pd₂MnSb it was 15% too large (Phys. Rev. C 13, OSTI 7362589).", "The isomer shift is against CaSnO₃ or SnO₂, from the density at the nucleus by a straight line that is fitted to the measured shifts of 27 sites. How well it ranks similar crystals hasn't been tested.", "Spin–orbit coupling is left out, which can move the gradients at and beside Sn. In our tests it moved some heavy elements' by next to nothing, and Bi's in Bi₂Se₃ by over half.", "The gradients are those of the magnetic state, whose order, uneven filling of the orbitals or slight distortion can give a site a gradient or an asymmetry that the structure's symmetry forbids."], "caution": "The crystal's structure or ground state is in some doubt; see the notes after the results.", "values": {"sites": {"Sn": {"isomer_shift_mm_per_s": 2.03, "quadrupole_splitting_mm_per_s": 1.49, "Vzz_1e21_V_per_m2": -16.7, "asymmetry": 0.71, "Vzz_axis": "along a", "contact_hyperfine_field_T": null}}}, "structure": {"cell": {"a": 4.938, "b": 15.973, "c": 7.344}, "sites": [["Ba", "4c", 0, 0.2255, 0.25], ["La", "4c", 0, 0.9593, 0.25], ["Sn", "8f", 0, 0.4102, 0.5499]], "relaxed_in": "r²SCAN", "starting_structure": "a guess, made by putting other elements into another crystal's structure, and relaxing or resizing it with learned potentials"}, "ground_state": {"method": "r²SCAN", "program": "dft", "energy_above_hull_meV_per_atom": 33, "magnetic_order": "antiferromagnetic"}, "notes_on_the_results": {"notes": ["At Sn the calculation gives a contact hyperfine field of size 0.4 T.", "By Löwdin's projections in the DFT code, Sn's valence shell holds 1.39 s and 2.91 p electrons, of which the p orbital along the axis of Vzz holds 1.12 electrons, and the two across it 0.89 each on average. These counts move charge from anions to cations, so they compare only between sites with like neighbours, and to about 0.03 electron. In our tests such counts followed large changes of a gradient, but not always those of about 10%. In a few test crystals an s electron was worth about +3.6 mm/s of shift, and a p electron −0.4.", "The remaining notes are on the crystal's structure and ground state.", "Only some starts reach its moments, and DFT often gives such a metal moments that the real one lacks, so this one's may not be real."]}, "run_times": {"this_property": ["r²SCAN single point with electric field gradients (16 atoms, 350 k-points, spin-polarised): 2.1 min on 16 vCPUs (Intel Xeon).", "r²SCAN single point with electric field gradients on a coarser k-mesh as a check (16 atoms, 150 k-points, spin-polarised): 77 s on 16 vCPUs (Intel Xeon).", "r²SCAN single point, 2 runs (16 atoms, 210 k-points, spin-polarised): 1.8 to 3.7 min each on 16 vCPUs (AMD EPYC).", "Together these used 2.4 vCPU-hours."]}}